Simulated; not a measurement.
{"material": "amorphous SiO₂/largely crystalline HfO₂ with an oxide layer of 50% Ca and 50% V", "family": "dipole layers between amorphous silica and largely crystalline hafnia", "design": {"dopant": "V", "codopant": "Ca", "share": 50}, "added_cations_1e14_per_cm2": {"Ca": 3.63, "V": 3.63}, "method": "Learned potentials made this structure. NEP89 quenched the two films, and PET-MAD relaxed them, and then, with every mass set to 25 u, melted the middle of the stack at 5000 K, held it at 3200 K for 4.5 ps, cooled it to 1400 K in 9 ps and then to 100 K, and relaxed it. r²SCAN at 500 eV (PAW, Γ point, dipole correction) then relaxed it for up to 12 steps, towards 0.12 eV/Å. Atoms tagged 0 stayed where the potentials put them, and those tagged 2 moved as one body. The undoped stacks' and crystalline oxides' values were calculated beforehand in the DFT code, with the same PAW files. A threshold shift is the vacuum step of a blank, which is the same stack with a layer of HfO₂, less this stack's.", "check_against_measurements": "This method missed its check: for six elements, differences between mean shifts were 0.32 V off, where 0.25 was allowed and predicting no change gives 0.44. That supports a large change's direction, and not its size. The other quantities are unchecked. No measured shift was compared for Ca. No measured shift was compared for V.", "limits": "There is no silicon channel, gate metal or fixed charge, and the layer was put at the interface by hand. The potentials have no explicit long-range electrostatics. PET-MAD's energies favour large dipoles more than r²SCAN's do, so it probably exaggerates differences between layers. The slab's free faces can set its gap. The melt's height is fixed by an assumed volume for each oxide, which the added thickness mostly repeats.", "note": "This is one small glass. Its step scatters from glass to glass by 0.6 to 1.2 V, depending on the layer, so only the mean of many is a prediction. A state's shares are as the DFT code divides it among the atoms, and another division would give other shares.", "zero_of_the_shifts": "The blank only adds HfO₂ to HfO₂, which should shift nothing, yet its vacuum step lies 0.26 ± 0.05 V from that of the stack with no layer, for an unknown cause. So the zero of these shifts is unsure by about that much, and those from the blank were mostly more negative than the measured ones.", "threshold_shift_of_all_cells_V": {"mean": -0.454, "standard_error": 0.074, "cells": 126, "mean_from_the_stack_with_no_layer": -0.197}, "r2SCAN": {"vacuum_step_hafnia_less_silica_eV": -0.171, "slab_gap_eV": 1.785, "highest_filled_state_shares": {"O": 0.93, "Si": 0.0, "Hf": 0.07, "V": 0.0, "Ca": 0.01}, "lowest_empty_state_shares": {"O": 0.29, "Si": 0.02, "Hf": 0.0, "V": 0.69, "Ca": 0.0}, "threshold_shift_V": -1.388, "largest_force_left_eV_per_angstrom": 0.101, "dopants": {"Ca": {"effective_coordination_number": 3.65, "oxygen_bond_angstrom": 2.284, "share_of_its_oxygens_on_Si": 0.59, "share_of_its_oxygens_on_Hf": 0.29}, "V": {"effective_coordination_number": 3.85, "oxygen_bond_angstrom": 1.706, "share_of_its_oxygens_on_Si": 0.33, "share_of_its_oxygens_on_Hf": 0.4}}, "Si_O_Si_bridges": 43, "oxygens_on_one_Si": 11, "O_O_bonds": 0}, "structure_from_the_learned_potentials": {"cell_angstrom": [10.5, 10.5, 29.0], "elements": "O O Si O O O O Si Si O O Si O O O Si O O Si Si Si O O Si O O O Si O O Si Si O O O O O Si Si O O O Si Si O O Si O O Si O O O O O O O O O Si O Si Si O O O O Si Si O O Si O Hf O Hf O Hf Hf O O Hf Hf O O O O Hf O O O O O O O Hf O Hf O Hf O Hf O O Hf O O Hf O O O Hf O Hf O O O O O Hf O O O Hf O O O O Hf Hf O Hf Hf Hf O O O Hf O O O O O Hf V Ca O O O O O O V O V V Ca O O O O Ca O O O Ca", "tags": "0111010001010011100100100000110011000100101011101110101000011010111101111122111211212222112221121111121221112222222211111211121212211212222112221111111111111111111111", "positions_angstrom": [[2.293, 9.936, 7.039], [9.21, 6.977, 12.011], [8.019, 7.767, 15.776], [2.98, 5.649, 10.498], [10.026, 10.475, 7.244], [0.934, 7.916, 11.324], [7.614, 9.796, 5.936], [3.198, 8.731, 6.445], [0.568, 2.601, 8.512], [5.673, 3.628, 12.667], [9.346, 1.275, 5.147], [3.856, 0.29, 11.476], [1.461, 1.271, 8.52], [9.196, 4.045, 5.279], [3.16, 4.246, 12.732], [6.882, 4.687, 12.41], [6.955, 4.966, 10.834], [6.15, 9.936, 8.091], [1.002, 10.329, 7.939], [9.693, 3.766, 12.657], [3.392, 6.002, 7.321], [3.493, 7.612, 7.598], [7.658, 6.169, 15.826], [0.441, 7.893, 5.644], [5.853, 1.203, 6.129], [0.282, 7.858, 7.286], [1.754, 5.787, 7.388], [6.083, 5.442, 6.586], [7.047, 8.391, 11.727], [3.848, 1.668, 12.334], [0.398, 6.431, 8.097], [9.341, 2.633, 6.068], [8.191, 4.12, 13.194], [4.096, 3.354, 10.452], [2.081, 8.043, 5.373], [0.166, 2.857, 6.97], [4.703, 9.292, 5.963], [3.05, 4.264, 9.61], [6.062, 10.117, 6.475], [10.09, 9.16, 5.063], [7.562, 0.201, 12.928], [6.029, 2.026, 8.59], [2.837, 5.768, 12.179], [9.2, 10.286, 5.839], [0.848, 9.505, 9.344], [1.646, 3.675, 9.18], [1.014, 9.438, 10.951], [9.614, 5.577, 7.501], [10.314, 10.169, 11.837], [4.21, 3.221, 12.086], [9.745, 2.666, 9.359], [6.267, 6.156, 8.03], [3.914, 6.851, 12.579], [4.55, 5.86, 6.12], [5.037, 9.914, 12.237], [10.116, 6.56, 5.133], [7.469, 5.895, 5.813], [5.995, 3.833, 6.59], [8.076, 2.392, 7.048], [5.826, 0.553, 9.241], [4.355, 0.437, 9.925], [9.087, 5.544, 5.924], [6.626, 9.96, 11.841], [3.85, 4.76, 8.291], [2.42, 10.095, 11.476], [10.004, 4.741, 11.416], [6.783, 3.347, 16.353], [0.154, 6.43, 11.401], [6.465, 2.39, 7.072], [9.496, 2.214, 12.146], [0.121, 6.307, 9.666], [7.877, 7.395, 12.748], [6.371, 4.926, 20.203], [8.127, 0.781, 19.771], [4.668, 0.548, 21.927], [8.16, 1.809, 23.506], [9.646, 0.758, 14.441], [1.202, 5.952, 19.834], [2.68, 3.272, 18.405], [6.406, 2.96, 23.935], [4.673, 2.848, 18.45], [6.325, 9.158, 18.257], [9.906, 4.395, 22.404], [0.309, 3.658, 13.827], [4.668, 5.797, 21.922], [9.913, 0.519, 23.88], [1.157, 0.553, 21.923], [4.662, 7.057, 23.503], [1.269, 5.623, 15.604], [1.038, 2.06, 18.269], [9.916, 8.21, 23.933], [8.164, 8.525, 22.12], [4.665, 8.524, 22.115], [4.909, 7.669, 18.787], [10.058, 7.132, 19.767], [4.661, 1.81, 23.506], [6.546, 2.148, 20.22], [4.546, 5.872, 19.6], [6.752, 6.224, 13.051], [6.651, 3.362, 18.559], [8.426, 10.05, 18.088], [1.158, 1.81, 23.505], [1.136, 9.717, 18.356], [1.157, 3.277, 22.114], [1.16, 7.06, 23.5], [2.789, 9.828, 20.354], [6.698, 8.627, 16.259], [9.956, 3.346, 18.691], [6.417, 0.519, 23.878], [4.66, 3.271, 22.111], [2.91, 5.768, 23.865], [9.913, 9.647, 22.407], [8.156, 5.803, 21.923], [2.909, 4.39, 22.401], [8.158, 3.276, 22.116], [1.152, 5.8, 21.92], [10.023, 3.454, 16.438], [2.934, 4.534, 20.17], [5.833, 5.267, 17.833], [9.844, 8.666, 18.433], [2.874, 7.087, 20.084], [2.91, 8.207, 23.931], [2.909, 1.797, 19.853], [4.837, 1.023, 19.678], [9.964, 4.662, 20.336], [6.411, 5.768, 23.879], [9.832, 9.865, 20.244], [6.41, 8.209, 23.937], [2.97, 8.698, 18.785], [6.416, 9.643, 22.409], [8.168, 0.552, 21.925], [1.1, 0.703, 19.812], [8.261, 6.042, 19.833], [6.409, 4.394, 22.406], [7.703, 7.685, 18.907], [9.908, 2.961, 23.933], [2.91, 0.518, 23.874], [8.162, 7.057, 23.507], [2.909, 2.959, 23.931], [4.329, 10.049, 18.253], [5.107, 5.314, 15.221], [1.163, 8.527, 22.109], [9.907, 5.769, 23.875], [2.914, 9.643, 22.406], [2.343, 6.347, 16.774], [5.464, 6.43, 9.984], [8.352, 2.207, 18.219], [9.383, 8.073, 16.543], [6.349, 0.793, 18.098], [3.381, 5.367, 17.762], [8.334, 4.691, 18.408], [1.045, 4.634, 18.324], [6.369, 5.018, 16.224], [9.891, 1.902, 20.154], [9.304, 0.664, 12.863], [0.824, 3.882, 15.515], [7.871, 1.12, 16.356], [6.861, 0.237, 10.446], [2.185, 3.162, 16.163], [1.448, 7.252, 17.967], [6.424, 9.93, 20.24], [8.667, 4.492, 9.459], [3.272, 7.536, 16.099], [1.281, 5.936, 12.511], [8.123, 8.128, 14.158], [4.918, 7.402, 14.401]]}, "structure_after_r2SCAN": {"cell_angstrom": [10.5, 10.5, 29.0], "elements": "O O Si O O O O Si Si O O Si O O O Si O O Si Si Si O O Si O O O Si O O Si Si O O O O O Si Si O O O Si Si O O Si O O Si O O O O O O O O O Si O Si Si O O O O Si Si O O Si O Hf O Hf O Hf Hf O O Hf Hf O O O O Hf O O O O O O O Hf O Hf O Hf O Hf O O Hf O O Hf O O O Hf O Hf O O O O O Hf O O O Hf O O O O Hf Hf O Hf Hf Hf O O O Hf O O O O O Hf V Ca O O O O O O V O V V Ca O O O O Ca O O O Ca", "tags": "0111010001010011100100100000110011000100101011101110101000011010111101111122111211212222112221121111121221112222222211111211121212211212222112221111111111111111111111", "positions_angstrom": [[2.293, 9.936, 7.039], [9.222, 6.895, 11.923], [7.974, 7.657, 15.657], [2.986, 5.602, 10.497], [10.026, 10.475, 7.244], [0.982, 7.845, 11.285], [7.614, 9.796, 5.936], [3.198, 8.731, 6.445], [0.568, 2.601, 8.512], [5.707, 3.534, 12.606], [9.346, 1.275, 5.147], [3.867, 0.231, 11.451], [1.461, 1.271, 8.52], [9.196, 4.045, 5.279], [3.188, 4.184, 12.714], [6.907, 4.597, 12.332], [6.959, 4.862, 10.754], [6.15, 9.936, 8.091], [1.002, 10.329, 7.939], [9.719, 3.653, 12.569], [3.392, 6.002, 7.321], [3.493, 7.612, 7.598], [7.562, 6.076, 15.671], [0.441, 7.893, 5.644], [5.853, 1.203, 6.129], [0.282, 7.858, 7.286], [1.754, 5.787, 7.388], [6.083, 5.442, 6.586], [7.072, 8.325, 11.614], [3.867, 1.601, 12.317], [0.398, 6.431, 8.097], [9.341, 2.633, 6.068], [8.227, 4.051, 13.109], [4.082, 3.295, 10.428], [2.081, 8.043, 5.373], [0.166, 2.857, 6.97], [4.703, 9.292, 5.963], [3.053, 4.232, 9.599], [6.062, 10.117, 6.475], [10.09, 9.16, 5.063], [7.561, 0.099, 12.916], [6.029, 2.026, 8.59], [2.865, 5.709, 12.178], [9.2, 10.286, 5.839], [0.867, 9.48, 9.326], [1.642, 3.674, 9.162], [1.034, 9.371, 10.93], [9.614, 5.577, 7.501], [10.316, 10.075, 11.797], [4.227, 3.154, 12.058], [9.744, 2.649, 9.349], [6.267, 6.156, 8.03], [3.962, 6.783, 12.543], [4.55, 5.86, 6.12], [5.052, 9.832, 12.174], [10.116, 6.56, 5.133], [7.469, 5.895, 5.813], [5.995, 3.833, 6.59], [8.076, 2.392, 7.048], [5.833, 0.553, 9.237], [4.357, 0.404, 9.899], [9.087, 5.544, 5.924], [6.639, 9.887, 11.796], [3.85, 4.76, 8.291], [2.43, 10.039, 11.455], [10.072, 4.661, 11.366], [6.715, 3.216, 16.193], [0.193, 6.361, 11.383], [6.465, 2.39, 7.072], [9.442, 2.113, 12.044], [0.13, 6.267, 9.651], [7.882, 7.316, 12.645], [6.318, 4.809, 20.052], [8.085, 0.678, 19.632], [4.612, 0.453, 21.778], [8.104, 1.714, 23.357], [9.702, 0.696, 14.35], [1.146, 5.842, 19.692], [2.634, 3.155, 18.27], [6.35, 2.866, 23.786], [4.616, 2.728, 18.302], [6.272, 9.037, 18.142], [9.85, 4.3, 22.254], [0.359, 3.49, 13.698], [4.612, 5.702, 21.772], [9.857, 0.424, 23.731], [1.101, 0.458, 21.773], [4.606, 6.962, 23.354], [1.248, 5.525, 15.454], [0.988, 1.944, 18.113], [9.86, 8.115, 23.784], [8.108, 8.43, 21.971], [4.609, 8.429, 21.965], [4.864, 7.547, 18.651], [9.998, 7.016, 19.613], [4.605, 1.715, 23.357], [6.494, 2.029, 20.066], [4.493, 5.769, 19.486], [6.76, 6.145, 12.93], [6.59, 3.232, 18.412], [8.366, 9.929, 17.957], [1.102, 1.715, 23.356], [1.084, 9.601, 18.21], [1.101, 3.182, 21.964], [1.104, 6.966, 23.351], [2.746, 9.736, 20.195], [6.654, 8.531, 16.111], [9.903, 3.238, 18.531], [6.361, 0.424, 23.728], [4.604, 3.176, 21.962], [2.854, 5.673, 23.716], [9.857, 9.552, 22.257], [8.1, 5.708, 21.774], [2.853, 4.296, 22.252], [8.102, 3.181, 21.966], [1.096, 5.706, 21.771], [10.007, 3.389, 16.287], [2.885, 4.433, 20.024], [5.776, 5.146, 17.678], [9.795, 8.558, 18.31], [2.818, 6.986, 19.948], [2.854, 8.113, 23.782], [2.848, 1.698, 19.712], [4.771, 0.903, 19.536], [9.912, 4.556, 20.175], [6.355, 5.673, 23.73], [9.784, 9.761, 20.096], [6.354, 8.114, 23.787], [2.916, 8.58, 18.644], [6.36, 9.548, 22.26], [8.112, 0.457, 21.775], [1.049, 0.595, 19.661], [8.207, 5.919, 19.683], [6.353, 4.299, 22.256], [7.647, 7.562, 18.76], [9.852, 2.866, 23.784], [2.854, 0.423, 23.724], [8.106, 6.962, 23.358], [2.853, 2.864, 23.782], [4.282, 9.929, 18.115], [5.032, 5.199, 15.085], [1.107, 8.432, 21.96], [9.851, 5.674, 23.726], [2.858, 9.548, 22.257], [2.305, 6.246, 16.646], [5.467, 6.379, 10.018], [8.304, 2.087, 18.059], [9.342, 7.936, 16.418], [6.284, 0.686, 17.944], [3.341, 5.277, 17.631], [8.273, 4.575, 18.251], [1.008, 4.524, 18.178], [6.302, 4.887, 16.079], [9.842, 1.804, 20.003], [9.299, 0.577, 12.802], [0.834, 3.779, 15.39], [7.768, 0.979, 16.237], [6.867, 0.231, 10.439], [2.189, 3.059, 16.037], [1.391, 7.126, 17.835], [6.37, 9.82, 20.09], [8.702, 4.493, 9.438], [3.234, 7.472, 16.015], [1.308, 5.884, 12.509], [8.127, 8.046, 14.051], [4.914, 7.345, 14.421]]}, "run_times": ["melt and quench of 2 cells with the learned potential PET-MAD, 64 runs (166 atoms): 2,355 to 5,177 s each on 4 vCPUs (AMD EPYC, Intel Xeon).", "r²SCAN relaxation, 128 runs (166 atoms): 123 to 894 s each on 16 vCPUs (AMD EPYC, Intel Xeon).", "HSE06 single point, 4 runs (166 atoms): 862 to 1,132 s each on 16 vCPUs (Intel Xeon)."]}